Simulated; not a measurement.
{"material": "amorphous SiO₂/largely crystalline HfO₂ with an oxide layer of 50% Gd and 50% La, at 10.9×10¹⁴ cations/cm²", "family": "thinner and thicker dipole layers between amorphous silica and largely crystalline hafnia", "design": {"dopant": "Gd", "codopant": "La", "share": 50, "cations": 12}, "added_cations_1e14_per_cm2": {"Gd": 5.44, "La": 5.44}, "method": "Learned potentials made this structure. NEP89 quenched the two films, and PET-MAD relaxed them, and then, with every mass set to 25 u, melted the middle of the stack at 5000 K, held it at 3200 K for 4.5 ps, cooled it to 1400 K in 9 ps and then to 100 K, and relaxed it. r²SCAN in VASP at 420 eV (PAW, Γ point, dipole correction) then relaxed it for up to 12 steps, towards 0.12 eV/Å. Atoms tagged 0 stayed where the potentials put them, and those tagged 2 moved as one body. A threshold shift is the vacuum step of a blank, which is the same stack with a layer of HfO₂, less this stack's. The learned potential is poor for open 4f shells, so it melted Y in place of Gd, and only the DFT relaxation tells the two apart. There Gd is trivalent, with its 4f electrons held in the core, so their levels are left out of the gap. Our DFT code has no PAW file of Eu, Gd or Yb with 4f in the core, so VASP calculated these cells. The undoped ones are our DFT code's. The blank's layer has as many cations as this one. What HSE06 adds to the blank is taken from a blank with eight. No cell was tested for whether bonds still join the silica to the hafnia.", "check_against_measurements": "At this dose the method failed its check. With La, Al and Y, mean shifts from the blank were 0.37 V off, where predicting no shift gives 0.29, though the three came out in the measured order. From the stack with no layer, which wasn't the check's zero, they were 0.20 V off. The measured values were interpolated or scaled from other doses, and the other elements and quantities are unchecked at this one. Measured with Gd alone, in other stacks: about −0.35 V from a cap of unknown dose, though +0.11 V without the gate's silicon overlayer (Caraveo-Frescas et al., Applied Physics Letters, 2012). Measured with La alone, in other stacks: −55 mV for each 10¹⁴/cm² (Suarez-Segovia et al., IEEE Electron Device Letters), and −0.35 V from a cap of unknown dose (Sato et al., VLSI Symposium 2008).", "limits": "There is no silicon channel, gate metal or fixed charge, and the layer was put at the interface by hand. The potentials have no explicit long-range electrostatics. PET-MAD's energies favour large dipoles more than r²SCAN's do, so it probably exaggerates differences between layers. The slab's free faces can set its gap. The melt's height is fixed by an assumed volume for each oxide, which the added thickness mostly repeats.", "note": "This is one small glass. Its step scatters from glass to glass by 0.6 to 1.2 V, depending on the layer, so only the mean of many is a prediction. A state's shares are of its weight inside VASP's PAW spheres, and another division would give other shares.", "zero_of_the_shifts": "The blank only adds HfO₂ to HfO₂, which should shift nothing, yet its vacuum step lies 0.41 ± 0.05 V from that of the stack with no layer, for an unknown cause. So the zero of these shifts is unsure by about that much, and those from the blank were mostly more negative than the measured ones.", "threshold_shift_of_all_cells_V": {"mean": -0.717, "standard_error": 0.077, "cells": 127, "mean_from_the_stack_with_no_layer": -0.307}, "r2SCAN": {"vacuum_step_hafnia_less_silica_eV": -1.16, "slab_gap_eV": 3.881, "highest_filled_state_shares": {"Si": 0.0, "O": 0.91, "Hf": 0.02, "La": 0.02, "Gd": 0.04}, "lowest_empty_state_shares": {"Si": 0.01, "O": 0.2, "Hf": 0.12, "La": 0.21, "Gd": 0.47}, "threshold_shift_V": -0.453, "largest_force_left_eV_per_angstrom": 0.817, "dopants": {"Gd": {"effective_coordination_number": 5.03, "oxygen_bond_angstrom": 2.283, "share_of_its_oxygens_on_Si": 0.46, "share_of_its_oxygens_on_Hf": 0.39}, "La": {"effective_coordination_number": 5.3, "oxygen_bond_angstrom": 2.427, "share_of_its_oxygens_on_Si": 0.37, "share_of_its_oxygens_on_Hf": 0.52}}, "Si_O_Si_bridges": 41, "oxygens_on_one_Si": 14, "O_O_bonds": 0}, "structure_from_the_learned_potentials": {"cell_angstrom": [10.5, 10.5, 31.0], "elements": "Si O Si O O Si Si O Si O O O O Si O Si O O O O Si O Si O O Si Si Si O O O O Si O O Si O O O Si O O O Si O Si O O O O O O O Si Si O O O O O O O Si Si Si O Si O O Si O O Hf Hf Hf Hf Hf O O O Hf Hf O Hf Hf O O O O O O Hf O O O O O O Hf Hf O Hf O O O O O O Hf O O O Hf O Hf O Hf Hf O O O O O Hf O Hf O O O O O Hf Hf O Hf Hf O O O O O O O O La O O La La La O La O La O Gd O Gd O Gd Gd O O O O O O Gd O O O O Gd O", "tags": "111100101001000000000101111000010101001010100010101100110001111111110011222122222111221121121212111112121112121222121121221212121221122121112122111111111111111111111111111111", "positions_angstrom": [[6.882, 4.733, 9.176], [6.516, 4.25, 12.711], [10.298, 3.29, 13.236], [2.724, 0.563, 11.942], [0.617, 8.298, 5.856], [5.634, 7.336, 8.537], [6.022, 3.615, 14.193], [6.863, 6.361, 8.986], [7.932, 10.015, 11.785], [8.092, 10.269, 7.932], [0.619, 5.64, 5.992], [5.103, 7.862, 9.96], [3.835, 1.949, 5.366], [0.667, 4.243, 6.822], [4.625, 6.351, 7.711], [8.202, 0.136, 6.338], [4.425, 3.103, 7.607], [7.179, 9.641, 5.526], [0.771, 4.534, 8.42], [8.822, 2.155, 8.566], [4.677, 1.736, 8.446], [5.459, 4.382, 9.813], [8.435, 2.931, 7.2], [2.619, 9.176, 9.821], [7.127, 3.646, 15.341], [1.991, 4.562, 11.529], [5.911, 0.448, 13.904], [1.352, 7.004, 6.452], [7.817, 1.752, 6.215], [5.42, 7.312, 5.364], [9.778, 3.491, 6.5], [0.115, 9.389, 10.549], [3.579, 0.453, 6.009], [8.575, 5.8, 12.71], [2.006, 3.444, 6.389], [2.553, 1.578, 10.677], [9.753, 10.49, 5.857], [1.272, 7.04, 8.085], [0.672, 4.519, 12.478], [5.799, 8.831, 5.931], [4.604, 10.21, 14.402], [2.869, 7.014, 5.903], [2.212, 3.113, 10.912], [7.788, 0.97, 8.981], [6.238, 1.427, 8.77], [0.658, 9.84, 6.354], [7.951, 4.483, 10.414], [2.009, 0.063, 5.799], [10.159, 6.753, 10.103], [0.725, 9.852, 7.963], [8.007, 0.514, 10.52], [7.166, 0.206, 14.916], [3.978, 0.544, 7.587], [3.627, 3.347, 6.212], [9.943, 8.0, 11.169], [1.349, 1.017, 9.762], [5.976, 8.555, 7.524], [4.214, 4.76, 5.613], [7.401, 4.099, 7.723], [0.151, 7.92, 12.624], [4.085, 7.805, 12.621], [4.006, 1.533, 9.924], [8.039, 4.457, 12.04], [0.849, 5.995, 9.236], [8.666, 10.086, 14.717], [4.76, 4.49, 14.685], [1.26, 9.909, 9.47], [8.348, 8.503, 11.331], [4.566, 9.791, 5.448], [4.319, 6.324, 6.108], [8.899, 3.127, 12.437], [1.978, 5.694, 10.369], [6.907, 4.428, 24.104], [9.495, 2.675, 25.202], [4.244, 9.678, 25.195], [1.882, 2.714, 17.757], [9.497, 9.675, 25.2], [8.348, 0.929, 25.628], [5.498, 6.176, 23.619], [2.776, 6.177, 23.815], [1.661, 4.428, 24.106], [5.263, 2.586, 21.529], [1.014, 9.784, 19.795], [0.314, 2.872, 21.433], [9.494, 6.174, 25.202], [5.538, 4.431, 25.579], [8.911, 10.005, 20.954], [1.877, 6.351, 19.576], [0.288, 7.93, 25.568], [4.562, 4.46, 20.809], [7.586, 4.416, 18.297], [1.661, 7.928, 24.099], [1.548, 7.96, 17.595], [8.346, 4.428, 25.63], [2.736, 4.528, 17.264], [0.287, 4.424, 25.576], [10.133, 3.933, 14.702], [1.242, 0.907, 21.877], [3.361, 7.831, 18.662], [2.482, 0.735, 19.934], [4.33, 7.646, 20.964], [6.91, 7.923, 24.1], [8.476, 8.132, 18.501], [2.774, 2.68, 23.819], [6.574, 0.978, 21.955], [4.027, 0.972, 21.384], [6.642, 8.004, 22.002], [0.249, 2.67, 23.62], [5.088, 9.573, 21.316], [8.028, 6.174, 23.808], [6.456, 2.614, 19.886], [5.495, 2.686, 23.619], [6.911, 0.928, 24.1], [2.774, 9.679, 23.807], [0.259, 9.442, 21.542], [5.537, 0.93, 25.567], [7.747, 0.929, 20.049], [5.504, 6.149, 21.461], [8.348, 7.921, 25.628], [7.141, 6.237, 20.154], [8.023, 2.68, 23.814], [3.097, 7.932, 25.626], [8.918, 2.427, 20.874], [4.244, 2.68, 25.205], [1.596, 7.96, 22.025], [1.658, 0.928, 24.101], [9.296, 6.141, 16.511], [3.097, 0.926, 25.626], [1.221, 2.422, 19.775], [0.246, 9.679, 23.615], [5.538, 7.928, 25.571], [7.994, 8.185, 20.426], [7.979, 4.228, 20.274], [3.097, 4.431, 25.636], [4.246, 6.178, 25.204], [0.855, 6.194, 21.238], [5.497, 9.674, 23.612], [3.742, 9.632, 19.622], [9.776, 7.585, 21.101], [6.817, 4.337, 21.983], [0.253, 6.173, 23.622], [1.546, 4.405, 22.006], [0.288, 0.923, 25.574], [8.02, 9.675, 23.818], [3.251, 7.693, 14.79], [8.63, 0.949, 18.304], [1.777, 0.619, 17.823], [8.836, 2.771, 16.542], [5.03, 5.92, 11.501], [10.346, 9.636, 17.631], [1.893, 9.564, 14.779], [2.477, 4.048, 14.673], [9.874, 4.783, 20.676], [4.82, 4.199, 18.359], [8.876, 8.535, 15.035], [3.22, 0.125, 16.134], [9.694, 0.5, 15.553], [0.878, 10.34, 13.065], [0.163, 3.675, 17.552], [7.502, 6.48, 17.566], [4.201, 9.409, 11.23], [3.616, 2.245, 18.874], [0.707, 1.982, 13.257], [4.891, 6.487, 18.33], [3.952, 8.644, 16.871], [1.467, 6.186, 15.174], [2.611, 2.194, 15.915], [9.842, 6.514, 14.336], [6.394, 10.228, 12.413], [8.948, 10.39, 13.042], [6.521, 9.699, 19.947], [5.649, 2.046, 13.779], [0.847, 5.865, 17.4], [3.212, 4.919, 12.497]]}, "structure_after_r2SCAN": {"cell_angstrom": [10.5, 10.5, 31.0], "elements": "Si O Si O O Si Si O Si O O O O Si O Si O O O O Si O Si O O Si Si Si O O O O Si O O Si O O O Si O O O Si O Si O O O O O O O Si Si O O O O O O O Si Si Si O Si O O Si O O Hf Hf Hf Hf Hf O O O Hf Hf O Hf Hf O O O O O O Hf O O O O O O Hf Hf O Hf O O O O O O Hf O O O Hf O Hf O Hf Hf O O O O O Hf O Hf O O O O O Hf Hf O Hf Hf O O O O O O O O La O O La La La O La O La O Gd O Gd O Gd Gd O O O O O O Gd O O O O Gd O", "tags": "111100101001000000000101111000010101001010100010101100110001111111110011222122222111221121121212111112121112121222121121221212121221122121112122111111111111111111111111111111", "positions_angstrom": [[6.84, 4.73, 9.132], [6.469, 4.096, 12.67], [10.237, 3.13, 12.972], [2.877, 0.598, 12.046], [0.617, 8.298, 5.856], [5.634, 7.336, 8.537], [6.063, 3.469, 14.166], [6.863, 6.361, 8.986], [8.049, 9.894, 11.697], [8.092, 10.269, 7.932], [0.619, 5.64, 5.992], [5.092, 7.842, 9.952], [3.835, 1.949, 5.366], [0.667, 4.243, 6.822], [4.625, 6.351, 7.711], [8.202, 0.136, 6.338], [4.425, 3.103, 7.607], [7.179, 9.641, 5.526], [0.771, 4.534, 8.42], [8.822, 2.155, 8.566], [4.677, 1.736, 8.446], [5.408, 4.371, 9.743], [8.435, 2.931, 7.2], [2.638, 9.208, 9.878], [7.056, 3.691, 15.421], [1.989, 4.593, 11.495], [6.144, 0.272, 13.906], [1.352, 7.004, 6.452], [7.817, 1.752, 6.215], [5.42, 7.312, 5.364], [9.778, 3.491, 6.5], [0.09, 9.294, 10.443], [3.579, 0.453, 6.009], [8.478, 5.643, 12.652], [2.006, 3.444, 6.389], [2.612, 1.557, 10.747], [9.753, 10.49, 5.857], [1.272, 7.04, 8.085], [0.545, 4.433, 12.253], [5.799, 8.831, 5.931], [4.888, 9.994, 14.44], [2.869, 7.014, 5.903], [2.394, 3.12, 11.022], [7.788, 0.97, 8.981], [6.238, 1.427, 8.77], [0.658, 9.84, 6.354], [7.887, 4.426, 10.353], [2.009, 0.063, 5.799], [10.164, 6.643, 10.091], [0.725, 9.852, 7.963], [8.038, 0.44, 10.482], [7.463, 0.097, 14.88], [3.978, 0.544, 7.587], [3.627, 3.347, 6.212], [9.998, 7.925, 11.116], [1.357, 1.001, 9.89], [5.976, 8.555, 7.524], [4.214, 4.76, 5.613], [7.401, 4.099, 7.723], [0.25, 7.794, 12.546], [4.21, 7.698, 12.59], [4.021, 1.513, 9.92], [7.969, 4.308, 11.957], [0.874, 5.976, 9.217], [8.869, 9.812, 14.535], [4.651, 4.133, 14.598], [1.265, 9.905, 9.481], [8.382, 8.366, 11.252], [4.566, 9.791, 5.448], [4.319, 6.324, 6.108], [8.815, 2.938, 12.228], [2.048, 5.68, 10.305], [7.143, 3.873, 23.587], [9.73, 2.12, 24.686], [4.48, 9.122, 24.678], [2.018, 2.044, 17.274], [9.732, 9.12, 24.683], [8.583, 0.373, 25.111], [5.734, 5.621, 23.103], [3.012, 5.622, 23.298], [1.896, 3.873, 23.59], [5.564, 2.059, 21.053], [1.458, 9.051, 19.406], [0.612, 2.318, 20.934], [9.729, 5.619, 24.685], [5.774, 3.876, 25.062], [9.231, 9.48, 20.406], [2.145, 5.786, 19.261], [0.524, 7.375, 25.052], [4.77, 3.794, 20.312], [7.956, 3.857, 17.91], [1.896, 7.373, 23.582], [1.915, 7.363, 17.257], [8.582, 3.873, 25.114], [2.948, 3.821, 16.914], [0.523, 3.868, 25.06], [9.997, 3.692, 14.452], [1.474, 0.35, 21.359], [3.599, 7.24, 18.484], [2.727, 0.139, 19.507], [4.492, 7.231, 20.591], [7.145, 7.368, 23.584], [8.667, 7.664, 18.085], [3.009, 2.125, 23.302], [6.846, 0.404, 21.47], [4.307, 0.472, 20.875], [6.847, 7.451, 21.472], [0.485, 2.115, 23.104], [5.388, 9.095, 20.868], [8.264, 5.619, 23.292], [6.738, 2.054, 19.398], [5.73, 2.131, 23.102], [7.146, 0.373, 23.584], [3.009, 9.124, 23.29], [0.522, 8.861, 21.062], [5.772, 0.374, 25.051], [8.027, 0.388, 19.556], [5.671, 5.612, 20.675], [8.583, 7.366, 25.111], [7.495, 5.71, 19.658], [8.259, 2.124, 23.297], [3.333, 7.376, 25.109], [9.231, 1.878, 20.365], [4.48, 2.124, 24.688], [1.831, 7.39, 21.57], [1.894, 0.372, 23.584], [9.63, 5.882, 16.315], [3.333, 0.371, 25.109], [1.726, 1.974, 19.363], [0.482, 9.124, 23.098], [5.774, 7.373, 25.055], [8.255, 7.673, 19.993], [8.277, 3.679, 19.843], [3.332, 3.876, 25.119], [4.481, 5.623, 24.688], [1.057, 5.634, 20.876], [5.732, 9.118, 23.095], [4.076, 9.158, 19.073], [10.02, 7.043, 20.658], [7.033, 3.815, 21.461], [0.489, 5.618, 23.105], [1.789, 3.842, 21.54], [0.523, 0.368, 25.058], [8.256, 9.12, 23.302], [3.31, 7.11, 14.685], [8.804, 0.443, 17.789], [1.844, 0.029, 17.544], [8.915, 2.324, 16.205], [5.003, 5.88, 11.441], [10.633, 8.952, 17.122], [2.111, 9.062, 14.919], [2.466, 3.435, 14.35], [10.163, 4.234, 20.2], [5.068, 3.485, 17.811], [8.997, 8.265, 14.88], [3.717, -0.488, 16.315], [10.088, 0.126, 15.223], [1.159, 10.245, 13.366], [0.344, 3.051, 17.113], [7.704, 5.941, 17.17], [4.276, 9.393, 11.291], [3.952, 1.398, 18.038], [0.748, 1.905, 13.011], [5.12, 5.76, 18.489], [4.397, 7.809, 16.68], [1.602, 5.557, 14.974], [2.534, 1.423, 15.409], [10.027, 6.169, 14.122], [6.553, 10.095, 12.412], [9.111, 10.211, 12.912], [6.797, 9.185, 19.483], [5.874, 1.867, 13.808], [1.089, 5.269, 17.176], [3.1, 5.063, 12.549]]}, "run_times": ["melt and quench of 2 cells with the learned potential PET-MAD, 64 runs (174 atoms): 2,532 to 4,941 s each on 4 vCPUs (AMD EPYC, Intel Xeon).", "r²SCAN relaxation in VASP, 127 runs (174 atoms): 2,236 to 8,205 s each on 16 vCPUs (AMD EPYC, Intel Xeon).", "HSE06 single point in VASP, 4 runs (174 atoms): 1,864 to 2,504 s each on 16 vCPUs (AMD EPYC, Intel Xeon)."]}